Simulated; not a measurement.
{"material": "amorphous SiO₂/largely crystalline HfO₂ with an oxide layer of 50% Ge and 50% Ho", "family": "dipole layers between amorphous silica and largely crystalline hafnia", "design": {"dopant": "Ho", "codopant": "Ge", "share": 50}, "added_cations_1e14_per_cm2": {"Ge": 3.63, "Ho": 3.63}, "method": "Learned potentials made this structure. NEP89 quenched the two films, and PET-MAD relaxed them, and then, with every mass set to 25 u, melted the middle of the stack at 5000 K, held it at 3200 K for 4.5 ps, cooled it to 1400 K in 9 ps and then to 100 K, and relaxed it. r²SCAN in our DFT code at 500 eV (PAW, Γ point, dipole correction) then relaxed it for up to 12 steps, towards 0.12 eV/Å. Atoms tagged 0 stayed where the potentials put them, and those tagged 2 moved as one body. The undoped stacks' and crystalline oxides' values were calculated beforehand in our DFT code, with the same PAW files. A threshold shift is the vacuum step of a blank, which is the same stack with a layer of HfO₂, less this stack's. The learned potential is poor for open 4f shells, so it melted Y in place of Ho, and only the DFT relaxation tells the two apart. There Ho is trivalent, with its 4f electrons held in the core, so their levels are left out of the gap.", "check_against_measurements": "This method missed its check: for six elements, differences between mean shifts were 0.32 V off, where 0.25 was allowed and predicting no change gives 0.44. That supports a large change's direction, and not its size. The other quantities are unchecked. No measured shift was compared for Ge. No measured shift was compared for Ho.", "limits": "There is no silicon channel, gate metal or fixed charge, and the layer was put at the interface by hand. The potentials have no explicit long-range electrostatics. PET-MAD's energies favour large dipoles more than r²SCAN's do, so it probably exaggerates differences between layers. The slab's free faces can set its gap. The melt's height is fixed by an assumed volume for each oxide, which the added thickness mostly repeats.", "note": "This is one small glass. Its step scatters from glass to glass by 0.6 to 1.2 V, depending on the layer, so only the mean of many is a prediction. A state's shares are as our DFT code divides it among the atoms, and another division would give other shares.", "caution": "Some of these results are doubtful; see the notes after them.", "zero_of_the_shifts": "The blank only adds HfO₂ to HfO₂, which should shift nothing, yet its vacuum step lies 0.26 ± 0.05 V from that of the stack with no layer, for an unknown cause. So the zero of these shifts is unsure by about that much, and those from the blank were mostly more negative than the measured ones. This layer's mean shift is negative from the blank and positive from the stack with no layer, so the calculation doesn't show which way it moves a threshold.", "threshold_shift_of_all_cells_V": {"mean": -0.225, "standard_error": 0.069, "cells": 126, "mean_from_the_stack_with_no_layer": 0.033}, "r2SCAN": {"vacuum_step_hafnia_less_silica_eV": -1.427, "slab_gap_eV": 4.018, "highest_filled_state_shares": {"Si": 0.0, "O": 0.95, "Hf": 0.04, "Ge": 0.0, "Ho": 0.0}, "lowest_empty_state_shares": {"Si": 0.0, "O": 0.42, "Hf": 0.53, "Ge": 0.03, "Ho": 0.01}, "threshold_shift_V": -0.179, "largest_force_left_eV_per_angstrom": 0.06, "dopants": {"Ge": {"effective_coordination_number": 3.97, "oxygen_bond_angstrom": 1.758, "share_of_its_oxygens_on_Si": 0.21, "share_of_its_oxygens_on_Hf": 0.57}, "Ho": {"effective_coordination_number": 4.9, "oxygen_bond_angstrom": 2.235, "share_of_its_oxygens_on_Si": 0.38, "share_of_its_oxygens_on_Hf": 0.56}}, "Si_O_Si_bridges": 43, "oxygens_on_one_Si": 10, "O_O_bonds": 0}, "structure_from_the_learned_potentials": {"cell_angstrom": [10.5, 10.5, 29.0], "elements": "Si Si O O Si O O Si O Si Si Si O O O O Si Si O O O O Si O O O O O Si O Si O O O O O Si O Si O Si O O O O O O O O O Si O Si Si Si Si O Si O O O O O Si Si O O O O O O Si O Hf O Hf O O O O O O O O O Hf O Hf Hf O O O O O O Hf Hf O Hf Hf O O O O O O Hf Hf O Hf Hf Hf O O Hf O Hf O O Hf O Hf O O Hf Hf O Hf O O O O O O Hf O O O O Hf O Hf O O Ge Ho O O O Ho O O Ho O Ge O O O O O O O O Ho Ge Ge", "tags": "0110000100011010001011010101101001010110101110000001011100011110110101012221211111212112122112121111211222211121222122222222121122211122112211111111111111111111111111", "positions_angstrom": [[4.136, 7.156, 6.234], [7.453, 0.371, 11.185], [8.182, 4.295, 11.15], [8.192, 3.64, 8.553], [0.783, 10.255, 5.886], [3.46, 0.611, 8.918], [5.888, 6.121, 8.453], [2.738, 6.638, 10.624], [10.328, 5.417, 7.831], [1.398, 2.364, 6.38], [1.23, 7.497, 5.805], [4.436, 7.915, 14.247], [8.125, 9.505, 10.56], [1.045, 3.868, 5.956], [2.802, 2.734, 10.102], [9.166, 0.664, 8.751], [3.33, 0.616, 7.311], [4.938, 7.411, 8.85], [4.827, 5.299, 18.017], [4.761, 0.127, 6.772], [10.191, 1.616, 14.087], [0.01, 0.269, 16.616], [5.347, 4.935, 7.431], [3.348, 0.524, 11.581], [4.253, 4.158, 8.34], [3.016, 7.597, 14.935], [7.31, 9.97, 6.987], [10.293, 8.345, 11.641], [8.967, 8.14, 10.712], [4.71, 5.647, 6.115], [8.391, 3.103, 10.072], [0.608, 2.029, 7.761], [0.932, 1.259, 5.251], [1.129, 0.707, 10.039], [3.703, 7.352, 7.793], [3.174, 5.102, 10.827], [5.804, 9.42, 7.056], [5.069, 3.634, 11.151], [8.699, 5.529, 12.046], [8.168, 1.87, 6.606], [0.01, 1.502, 9.176], [9.794, 10.191, 6.483], [8.331, 0.668, 12.508], [5.93, 10.45, 11.502], [2.153, 7.149, 12.045], [0.265, 6.257, 5.362], [1.03, 7.616, 7.435], [5.348, 8.243, 5.987], [2.071, 10.156, 6.904], [5.714, 8.797, 8.559], [7.937, 3.423, 6.979], [9.959, 2.667, 10.152], [8.584, 0.428, 7.23], [2.698, 1.127, 10.23], [3.974, 3.867, 10.011], [0.557, 7.101, 12.378], [6.418, 3.913, 6.802], [10.377, 4.962, 6.269], [2.784, 7.264, 5.377], [4.126, 7.417, 10.258], [5.023, 1.358, 13.526], [1.456, 6.626, 9.662], [7.869, 0.675, 15.073], [0.256, 6.779, 8.6], [4.657, 0.153, 12.5], [8.065, 6.994, 11.515], [2.973, 2.084, 6.681], [9.48, 7.521, 9.283], [0.846, 8.879, 5.035], [10.318, 5.728, 11.887], [8.918, 4.305, 6.024], [8.6, 1.477, 13.863], [3.531, 0.329, 23.901], [10.151, 7.327, 22.437], [6.017, 2.077, 22.137], [3.551, 5.43, 19.779], [6.015, 5.576, 22.144], [4.263, 7.307, 20.186], [4.886, 2.342, 18.274], [7.341, 0.23, 20.106], [1.627, 8.834, 19.134], [0.153, 3.924, 16.216], [0.766, 9.075, 22.145], [9.96, 0.272, 20.306], [0.763, 5.578, 22.151], [0.392, 7.33, 18.48], [0.372, 7.182, 13.968], [2.238, 2.078, 23.529], [6.064, 1.907, 15.157], [8.78, 3.826, 23.906], [8.74, 2.082, 21.942], [7.314, 7.103, 19.518], [7.184, 9.178, 17.945], [3.493, 2.084, 21.945], [5.666, 0.583, 16.461], [10.151, 3.827, 22.434], [3.591, 2.23, 19.862], [2.351, 4.366, 14.172], [8.601, 2.014, 19.699], [5.986, 0.374, 18.421], [6.016, 9.076, 22.142], [9.824, 7.348, 20.297], [2.468, 3.844, 17.259], [3.492, 9.075, 21.949], [3.529, 3.826, 23.904], [8.738, 5.576, 21.949], [2.237, 5.576, 23.534], [3.472, 9.221, 19.784], [7.937, 1.195, 17.942], [8.285, 8.913, 19.853], [2.237, 9.075, 23.532], [0.581, 0.203, 18.667], [8.78, 0.329, 23.896], [8.778, 7.327, 23.907], [7.486, 9.075, 23.53], [2.107, 1.836, 15.421], [10.154, 0.327, 22.429], [6.338, 3.826, 23.955], [3.488, 5.576, 21.947], [7.488, 2.078, 23.526], [3.528, 7.326, 23.902], [4.904, 0.327, 22.431], [6.341, 0.329, 23.955], [1.088, 3.825, 23.961], [8.481, 5.4, 19.866], [7.486, 5.575, 23.532], [4.721, 3.894, 20.392], [0.727, 4.042, 18.445], [1.091, 0.328, 23.955], [1.088, 7.329, 23.965], [6.338, 7.327, 23.958], [1.376, 9.762, 14.436], [4.693, 0.398, 20.271], [0.833, 7.706, 16.611], [4.9, 3.826, 22.43], [8.74, 9.073, 21.947], [2.236, 3.678, 19.824], [2.41, 0.705, 19.212], [0.766, 2.079, 22.142], [4.901, 7.325, 22.431], [4.672, 3.482, 15.466], [8.524, 10.015, 16.643], [7.532, 3.71, 19.554], [9.997, 3.956, 20.309], [0.817, 0.753, 15.118], [4.198, 4.525, 13.121], [10.419, 2.159, 18.565], [4.41, 9.234, 13.266], [4.993, 6.566, 13.476], [5.954, 7.339, 17.559], [1.783, 5.983, 18.95], [7.459, 1.788, 10.372], [7.35, 7.351, 14.391], [7.342, 6.204, 16.205], [1.843, 3.6, 15.633], [9.714, 5.547, 18.216], [5.54, 8.146, 15.425], [4.677, 9.203, 18.264], [8.306, 5.479, 13.611], [8.698, 8.647, 15.325], [9.642, 9.106, 18.315], [7.775, 2.863, 14.077], [6.841, 3.385, 16.636], [8.51, 4.456, 15.671], [1.367, 8.115, 15.051], [5.183, 3.766, 17.185]]}, "structure_after_r2SCAN": {"cell_angstrom": [10.5, 10.5, 29.0], "elements": "Si Si O O Si O O Si O Si Si Si O O O O Si Si O O O O Si O O O O O Si O Si O O O O O Si O Si O Si O O O O O O O O O Si O Si Si Si Si O Si O O O O O Si Si O O O O O O Si O Hf O Hf O O O O O O O O O Hf O Hf Hf O O O O O O Hf Hf O Hf Hf O O O O O O Hf Hf O Hf Hf Hf O O Hf O Hf O O Hf O Hf O O Hf Hf O Hf O O O O O O Hf O O O O Hf O Hf O O Ge Ho O O O Ho O O Ho O Ge O O O O O O O O Ho Ge Ge", "tags": "0110000100011010001011010101101001010110101110000001011100011110110101012221211111212112122112121111211222211121222122222222121122211122112211111111111111111111111111", "positions_angstrom": [[4.136, 7.156, 6.234], [7.408, 0.36, 11.042], [8.098, 4.268, 11.111], [8.192, 3.64, 8.553], [0.783, 10.255, 5.886], [3.46, 0.611, 8.918], [5.888, 6.121, 8.453], [2.743, 6.637, 10.598], [10.328, 5.417, 7.831], [1.398, 2.364, 6.38], [1.23, 7.497, 5.805], [4.417, 7.882, 14.093], [8.069, 9.479, 10.443], [1.045, 3.868, 5.956], [2.754, 2.748, 10.06], [9.166, 0.664, 8.751], [3.33, 0.616, 7.311], [4.938, 7.411, 8.85], [4.825, 5.314, 17.711], [4.761, 0.127, 6.772], [10.345, 1.621, 13.729], [0.043, 0.236, 16.283], [5.347, 4.935, 7.431], [3.321, 0.547, 11.557], [4.253, 4.158, 8.34], [3.003, 7.514, 14.763], [7.31, 9.97, 6.987], [10.235, 8.332, 11.565], [8.915, 8.132, 10.634], [4.71, 5.647, 6.115], [8.338, 3.073, 10.048], [0.608, 2.029, 7.761], [0.932, 1.259, 5.251], [1.111, 0.706, 10.03], [3.703, 7.352, 7.793], [3.195, 5.111, 10.786], [5.804, 9.42, 7.056], [5.051, 3.584, 11.102], [8.654, 5.523, 11.942], [8.168, 1.87, 6.606], [-0.002, 1.51, 9.178], [9.794, 10.191, 6.483], [8.366, 0.725, 12.286], [5.906, 10.406, 11.391], [2.113, 7.165, 11.987], [0.265, 6.257, 5.362], [1.03, 7.616, 7.435], [5.348, 8.243, 5.987], [2.071, 10.156, 6.904], [5.714, 8.797, 8.559], [7.937, 3.423, 6.979], [9.906, 2.641, 10.174], [8.584, 0.428, 7.23], [2.673, 1.142, 10.21], [3.95, 3.854, 9.982], [0.508, 7.07, 12.257], [6.418, 3.913, 6.802], [10.377, 4.962, 6.269], [2.784, 7.264, 5.377], [4.121, 7.434, 10.25], [5.098, 1.337, 13.393], [1.455, 6.612, 9.645], [8.051, 0.766, 14.826], [0.256, 6.779, 8.6], [4.655, 0.137, 12.406], [8.005, 6.978, 11.414], [2.973, 2.084, 6.681], [9.456, 7.518, 9.22], [0.846, 8.879, 5.035], [10.265, 5.711, 11.73], [8.918, 4.305, 6.024], [8.743, 1.56, 13.599], [3.519, 0.337, 23.569], [10.139, 7.335, 22.105], [6.005, 2.086, 21.805], [3.546, 5.43, 19.454], [6.002, 5.585, 21.812], [4.268, 7.314, 19.823], [4.872, 2.326, 17.91], [7.329, 0.249, 19.805], [1.608, 8.827, 18.882], [0.196, 3.896, 15.956], [0.754, 9.084, 21.813], [9.956, 0.269, 19.979], [0.751, 5.586, 21.818], [0.394, 7.33, 18.202], [0.329, 7.105, 13.847], [2.226, 2.086, 23.197], [6.239, 1.936, 14.916], [8.767, 3.834, 23.574], [8.728, 2.091, 21.61], [7.307, 7.105, 19.249], [7.19, 9.167, 17.686], [3.481, 2.092, 21.613], [5.876, 0.532, 16.148], [10.138, 3.835, 22.102], [3.584, 2.228, 19.518], [2.348, 4.346, 13.895], [8.638, 2.031, 19.383], [6.006, 0.373, 18.128], [6.004, 9.084, 21.81], [9.809, 7.342, 19.978], [2.534, 3.828, 16.956], [3.479, 9.083, 21.616], [3.517, 3.835, 23.572], [8.725, 5.584, 21.617], [2.225, 5.584, 23.202], [3.462, 9.245, 19.459], [7.998, 1.195, 17.655], [8.286, 8.93, 19.54], [2.224, 9.084, 23.2], [0.585, 0.194, 18.336], [8.767, 0.338, 23.564], [8.766, 7.335, 23.575], [7.474, 9.084, 23.198], [2.17, 1.8, 15.17], [10.142, 0.336, 22.097], [6.326, 3.834, 23.623], [3.476, 5.584, 21.615], [7.476, 2.086, 23.194], [3.516, 7.334, 23.57], [4.892, 0.336, 22.099], [6.328, 0.337, 23.623], [1.076, 3.834, 23.629], [8.477, 5.405, 19.534], [7.474, 5.584, 23.2], [4.714, 3.885, 20.052], [0.748, 4.043, 18.119], [1.079, 0.336, 23.623], [1.076, 7.337, 23.633], [6.326, 7.336, 23.626], [1.433, 9.72, 14.119], [4.686, 0.414, 19.952], [0.839, 7.809, 16.38], [4.888, 3.835, 22.098], [8.728, 9.081, 21.615], [2.236, 3.675, 19.509], [2.427, 0.683, 18.852], [0.754, 2.087, 21.81], [4.888, 7.333, 22.099], [4.758, 3.529, 15.13], [8.524, 10.002, 16.349], [7.541, 3.716, 19.235], [9.999, 3.974, 19.976], [0.891, 0.718, 14.803], [4.273, 4.488, 13.035], [10.466, 2.154, 18.27], [4.383, 9.215, 13.149], [5.016, 6.556, 13.316], [5.924, 7.354, 17.373], [1.78, 5.966, 18.614], [7.353, 1.777, 10.228], [7.264, 7.308, 14.22], [7.337, 6.235, 16.053], [1.869, 3.563, 15.346], [9.702, 5.538, 17.86], [5.498, 8.11, 15.283], [4.672, 9.24, 17.946], [8.301, 5.497, 13.512], [8.615, 8.673, 14.994], [9.639, 9.107, 18.006], [7.921, 2.935, 13.86], [6.861, 3.421, 16.389], [8.556, 4.533, 15.537], [1.38, 8.104, 14.806], [5.17, 3.788, 16.873]]}, "notes_on_the_results": {"known_limit": "Where our DFT code holds a lanthanide's 4f shell in the core, it uses pslibrary's PAW files with an added f projector. That projector was set by agreement with VASP, so a repeat in VASP isn't wholly independent. "}, "run_times": ["melt and quench of 2 cells with the learned potential PET-MAD, 64 runs (166 atoms): 2,345 to 5,804 s each on 4 vCPUs (AMD EPYC, Intel Xeon).", "r²SCAN relaxation in our DFT code, 127 runs (166 atoms): 104 to 1,293 s each on 16 vCPUs (AMD EPYC, Intel Xeon).", "HSE06 single point in our DFT code, 4 runs (166 atoms): 643 to 992 s each on 16 vCPUs (AMD EPYC)."]}